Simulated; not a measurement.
{"formula": "BaSrAgSb", "space_group": "F-43m", "property": "phonon spectrum", "method": {"name": "harmonic phonons by finite displacements in r²SCAN+rVV10", "program": "The DFT code for the forces and phonopy 4.13 for the interpolation, with our own scripts for the force constants and sums", "known_error": "In our tests of r²SCAN on insulators without moments, the highest optical frequency at Γ, without any longitudinal shift, was typically 1.3% from the measured one (91 crystals) and the entropy at 298 K 1.2% (62), with nine in ten within about 6 and 4%, but one soft polar mode was 30% too low."}, "notes": ["The force constants are from frozen waves at 6 distinct wavevectors, on a superlattice that is at least 16 Å across.", "The LO–TO splitting is from Born charges and ε∞ found by perturbation theory with r²SCAN.", "The optical frequencies at Γ are without the shift of the longitudinal modes.", "The sums over the modes are given whether or not the crystal survives to each temperature, and leave out anharmonicity and thermal expansion.", "An instability between the calculated wavevectors could be missed, as could a weak one to a uniform strain.", "The Debye temperature is that of a Debye spectrum with the same mean frequency, and can lie far from the usual one, which rests on the sound waves.", "The dispersion's lines are in the reciprocal axes of the conventional cell, and run from Γ up to the wave that doubles the primitive cell. A point with * is interpolated, which is least sure for the lowest branches, and can make a real mode imaginary. At ζ = 0 the longitudinal modes have their shift for that direction.", "The values leave out spin–orbit coupling."], "caution": "The crystal's structure or ground state is in some doubt; see the notes after the results.", "values": {"has_imaginary_modes": false, "highest_frequency_cm-1": 131, "optical_frequencies_at_gamma_cm-1": [61, 61, 61, 103, 103, 103, 104, 104, 104], "highest_longitudinal_frequency_at_gamma_cm-1": 129, "frequencies_at_zone_boundary_cm-1": {"X": [39, 39, 56, 58, 63, 63, 68, 68, 94, 121, 121, 127], "L": [43, 43, 52, 60, 60, 84, 88, 88, 92, 104, 114, 114]}, "dispersion_cm-1": {"(ζ, 0, 0)": {"ζ = 0": [0, 0, 0, 61, 61, 61, 103, 103, 103, 104, 104, 129], "ζ = 1/4*": [19, 19, 33, 59, 59, 62, 94, 94, 98, 112, 112, 130], "ζ = 1/2": [35, 35, 50, 53, 53, 73, 84, 85, 85, 117, 117, 131], "ζ = 3/4*": [41, 41, 54, 54, 54, 66, 76, 76, 89, 120, 120, 128], "ζ = 1": [39, 39, 56, 58, 63, 63, 68, 68, 94, 121, 121, 127]}, "(ζ, ζ, 0)": {"ζ = 0": [0, 0, 0, 61, 61, 61, 103, 103, 103, 104, 104, 129], "ζ = 1/4*": [25, 26, 44, 57, 60, 62, 88, 98, 101, 108, 111, 127], "ζ = 1/2": [37, 44, 48, 52, 66, 74, 85, 87, 101, 108, 114, 116], "ζ = 3/4*": [40, 47, 52, 57, 64, 65, 74, 76, 100, 109, 118, 122], "ζ = 1": [39, 39, 56, 58, 63, 63, 68, 68, 94, 121, 121, 127]}, "(ζ, ζ, ζ)": {"ζ = 0": [0, 0, 0, 61, 61, 61, 103, 103, 103, 104, 104, 129], "ζ = 1/8*": [17, 17, 29, 59, 60, 60, 99, 99, 100, 108, 108, 129], "ζ = 1/4*": [31, 31, 48, 60, 60, 61, 94, 94, 95, 111, 111, 123], "ζ = 3/8*": [40, 40, 50, 60, 60, 77, 90, 90, 92, 112, 113, 113], "ζ = 1/2": [43, 43, 52, 60, 60, 84, 88, 88, 92, 104, 114, 114]}}, "density_of_states": {"bin_width_cm-1": 10, "percent_of_modes": [0, 0, 1, 5, 14, 15, 11, 9, 10, 8, 5, 16, 5, 0]}, "mean_frequency_cm-1": 77, "mean_frequency_by_element_cm-1": {"Ba": 80, "Sr": 89, "Ag": 52, "Sb": 87}, "debye_temperature_of_the_mean_frequency_K": 148, "widest_gap_cm-1": 0, "zero_point_energy_meV_per_atom": 14.3, "vibrational_free_energy_meV_per_atom": {"50 K": 12, "100 K": 2, "200 K": -34, "298 K": -81, "600 K": -273, "1000 K": -587}, "vibrational_entropy_J_per_K_mol_atoms": {"50 K": 11.8, "100 K": 25.6, "200 K": 41.8, "298 K": 51.6, "600 K": 68.9, "1000 K": 81.6}, "isochoric_heat_capacity_J_per_K_mol_atoms": {"50 K": 16.7, "100 K": 22.3, "200 K": 24.2, "298 K": 24.6, "600 K": 24.9, "1000 K": 24.9}, "isochoric_specific_heat_at_298_K_J_per_g_K": 0.217, "mean_on_site_force_constant_N_per_m": {"Ba": 59, "Sr": 44, "Ag": 18, "Sb": 60}, "rms_displacement_along_one_axis_at_298_K_Å": {"Ba": 0.118, "Sr": 0.124, "Ag": 0.172, "Sb": 0.114}, "rms_displacement_along_one_axis_at_0_K_Å": {"Ba": 0.042, "Sr": 0.049, "Ag": 0.057, "Sb": 0.043}}, "structure": {"cell": {"a": 8.082}, "sites": [["Ba", "4a", 0, 0, 0], ["Sr", "4b", 0.5, 0.5, 0.5], ["Ag", "4c", 0.25, 0.25, 0.25], ["Sb", "4d", 0.75, 0.75, 0.75]], "relaxed_in": "r²SCAN+rVV10", "starting_structure": "a calculated one from the Alexandria database"}, "ground_state": {"method": "r²SCAN+rVV10", "program": "dft", "energy_above_hull_meV_per_atom": 82, "magnetic_order": "none"}, "notes_on_the_results": {"notes": ["The zone's boundary is listed only where a wave doubles the cell. The softest mode there has 51% of its kinetic energy on Ag, 24% on Ba and 22% on Sb, and moves the atoms mostly across the wavevector. Ag moves furthest.", "The spectrum has no gap wider than 6 cm⁻¹.", "The remaining notes are on the crystal's structure and ground state.", "In r²SCAN+rVV10, a gap as narrow as this crystal's is often half the real one, or less."]}, "run_times": {"this_property": ["r²SCAN+rVV10 single point (4 atoms, 8×8×8 k-mesh): 9 s on 4 vCPUs (AMD EPYC).", "r²SCAN+rVV10 single point, 18 runs: from 8 s (4 atoms, 8×8×8 k-mesh) to 72 s (16 atoms, 128 k-points) on 16 vCPUs, summing to 9.6 min.", "r²SCAN DFPT permittivity and Born charges with their ground state (4 atoms, 7×7×7 k-mesh, 11×11×11 k-mesh for the density and further k-points of its own for the field's response): 94 s on 4 vCPUs (AMD EPYC).", "phonopy, phonon spectrum and thermal properties from given force constants (4 atoms): 1 s on 4 vCPUs (Intel Xeon).", "phonopy, phonon density of states from given force constants (4 atoms): 1 s on 4 vCPUs (Intel Xeon).", "phonopy, phonon dispersion from given force constants (4 atoms): 1 s on 4 vCPUs (Intel Xeon).", "Together these used 2.7 vCPU-hours."]}}